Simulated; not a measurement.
{"formula": "SrIr2GaSn", "space_group": "P4/nmm", "property": "plasma frequency and Fermi velocity", "method": {"name": "r²SCAN", "program": "The DFT code and BoltzTraP2 26.3.1", "known_error": "In our tests on 28 metals, its plasma frequencies missed the measured ones by 13% in the median and were mostly too high, most of all in the magnets Fe and FeSn, at 1.7 and 2.6 times the measured."}, "notes": ["BoltzTraP2 interpolated the bands from 105 irreducible k-points. The sums over the Fermi surface are at 300 K, without spin–orbit coupling. The plasma frequency is Drude's, unscreened. All electrons are taken to have one mean free path λ, which isn't calculated. Correlations that make electrons heavier are left out."], "structure": {"origin_choice": 2, "cell": {"a": 4.422, "c": 10.568}, "sites": [["Sr", "2c", 0.25, 0.25, 0.2555], ["Ir", "2a", 0.75, 0.25, 0], ["Ir", "2c", 0.25, 0.25, 0.6137], ["Ga", "2b", 0.75, 0.25, 0.5], ["Sn", "2c", 0.25, 0.25, 0.8648]], "relaxed_in": "r²SCAN", "starting_structure": "a calculated one from the Open Quantum Materials Database"}, "values": {"plasma_frequency_eV": 3.8, "rms_fermi_velocity_1e5_m_per_s": 5.49, "resistivity_times_mean_free_path_1e-16_ohm_m2": 19.1, "lowest_plasma_frequency_eV": 3.15, "highest_plasma_frequency_eV": 4.09, "resistivity_times_mean_free_path_along_best_axis_1e-16_ohm_m2": 16.3, "resistivity_times_mean_free_path_along_worst_axis_1e-16_ohm_m2": 29.0}, "ground_state": {"method": "r²SCAN", "program": "dft", "energy_above_hull_meV_per_atom": 28, "magnetic_order": "none"}, "notes_on_the_results": {"notes": ["The plasma frequency is 4.09 eV in the ab plane and 3.15 along c, with a root mean square of 3.80. On their own k-mesh, these sums have 0.38 states per eV and atom at the Fermi level.", "The resistivity times λ is 16.3 × 10⁻¹⁶ Ω m² in the ab plane and 29.0 along c, with a harmonic mean of 19.1."]}, "run_times": {"this_property": ["r²SCAN single point with band energies (10 atoms, 256 k-points, bands at 50 k-points): 19 s on 4 vCPUs (AMD EPYC).", "r²SCAN single point with band energies, 2 runs (10 atoms, 256 k-points): 12 s (bands at 105 k-points) and 17 s (bands at 320 k-points) on 16 vCPUs (AMD EPYC).", "BoltzTraP2, band interpolation and Boltzmann transport, 2 runs (10 atoms, 9 bands): 4 s (50 irreducible k-points) and 4 s (105 irreducible k-points) on 4 vCPUs (AMD EPYC).", "Together these used 9.5 vCPU-minutes."]}}